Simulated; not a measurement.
{"formula": "FeNiSb6", "space_group": "C2/m", "property": "relaxed structure and formation energy", "method": {"name": "r²SCAN", "program": "dft", "known_error": "On compounds other than oxides and halides in our tests, it missed measured formation enthalpies by 0.06 eV per atom and volumes by 1.6% on average. Its competing phases and elements may have used any of our builds. Put on one zero, their energies agreed within 0.13 meV per atom in nine of ten, but about one magnetic run in fifty ended in another state."}, "notes": ["A learned potential took the relaxation's first steps, and DFT finished it. No distortion of lower symmetry was looked for, except any that an order of spins or orbitals brings, so the crystal may be unstable against one.", "The values with spin–orbit coupling rest on a further run, with no atom moved. All the others leave it out.", "The hull is built from a list of measured and predicted phases of these elements, in the same method. Most of those were relaxed by a learned potential and then loosely by DFT, which in a few left the potential's cell as it was.", "In our tests the cohesive energies of 22 transition metals missed by 0.4 eV per atom on average, and a compound carries its elements' errors in proportion.", "A label such as Sb1 counts that element's sites, in the structure's order.", "Our list of phases has no other structure of this formula, so none was compared.", "The relaxed crystal is itself among the listed phases, one from the Materials Project.", "r²SCAN puts the magnetic metals Cr, Fe and Co too low in energy beside many of their compounds, so one that has been made can seem unstable, most of all where that element is among its competing phases. In our tests, the formation energies of CoSb, Co₂P, Zr₂Co, HfCo₂, FeGe, FeSi and Cr₃Si lay about 0.1 to 0.2 eV per atom above measured ones, but those of Pt's alloys with Cr or Fe (CrPt₃, FePt, FePt₃ and Fe₃Pt) lay about as far below."], "caution": "Some of these results are doubtful; see the notes after them.", "structure": {"cell": {"a": 12.836, "b": 9.1, "c": 9.095, "beta": 134.85}, "sites": [["Fe", "4e", 0.25, 0.25, 0], ["Ni", "4f", 0.25, 0.25, 0.5], ["Sb", "4i", 0.1595, 0, 0.5027], ["Sb", "4i", 0.1725, 0, 0.8323], ["Sb", "8j", 0.0038, 0.3416, 0.6689], ["Sb", "8j", 0.1581, 0.1651, 0.1549]], "relaxed_in": "r²SCAN", "before_relaxation": {"source": "a calculated one from the Materials Project", "space_group": "C2/m", "cell": {"a": 12.831, "b": 9.098, "c": 9.092, "beta": 134.83}, "sites": [["Fe", "4e", 0.25, 0.25, 0], ["Ni", "4f", 0.25, 0.25, 0.5], ["Sb", "4i", 0.1597, 0, 0.5027], ["Sb", "4i", 0.1722, 0, 0.8326], ["Sb", "8j", 0.0039, 0.3412, 0.6692], ["Sb", "8j", 0.1583, 0.1651, 0.155]]}}, "values": {"formation_energy_eV_per_atom": -0.077, "energy_above_hull_meV_per_atom": 0, "cohesive_energy_eV_per_atom": 3.15, "band_gap_eV": 0.0, "states_at_fermi_level_per_eV_per_atom": 0.003, "unenhanced_sommerfeld_coefficient_mJ_per_K2_per_mol_of_atoms": 0.008, "density_g_per_cm3": 7.45, "volume_Å3_per_atom": 23.53, "magnetic_order": "none", "formation_energy_with_spin_orbit_eV_per_atom": -0.073, "band_gap_with_spin_orbit_eV": 0.0, "states_at_fermi_level_with_spin_orbit_per_eV_per_atom": 0.004, "dimensions_of_bonding": 3, "is_polar": false, "nearest_neighbours_Å": {"Fe–Sb": 2.51, "Ni–Sb": 2.56}, "neighbours": {"Fe": "6 Sb (2 at 2.51 and 4 at 2.52 Å) [octahedron, angles 85 to 95°]", "Ni": "6 Sb (2 at 2.56 and 4 at 2.57 Å) [octahedron, angles 84 to 96°]", "Sb1": "2 Ni at 2.56 Å (125° apart) and 2 Sb at 2.88 and 3.02 Å", "Sb2": "2 Fe at 2.52 Å (129° apart) and 2 Sb at 2.88 and 3.02 Å", "Sb3": "1 Fe at 2.52 Å, 1 Ni at 2.57 Å (Fe–Sb–Ni 127°) and 2 Sb at 2.88 and 3.01 Å", "Sb4": "1 Fe at 2.51 Å, 1 Ni at 2.57 Å and 2 Sb at 2.88 and 3.00 Å"}, "lowest_mixture_of_other_formulas": [{"formula": "Sb", "share_of_atoms": 0.5}, {"formula": "NiSb2", "space_group": "Pnnm", "share_of_atoms": 0.375, "formation_energy_eV_per_atom": -0.193, "structure_is_from": "the Materials Project"}, {"formula": "Fe", "share_of_atoms": 0.125}], "energy_above_that_mixture_meV_per_atom": -5}, "measured": ["Measured on FeNiSb6 (alloy, Im-3): band gap 0.16 eV (approximate).", "Measured on Fe0.5Ni0.5Sb3 (alloy, CoAs3 type, Im-3): density 7.411 g/cm³ (powder, directly measured, not X-ray density).", "Measured on Fe0.5Ni0.5Sb3 (alloy, skutterudite, Im-3): density 7.47 g/cm³ (298 K, X-ray density)."], "notes_on_the_results": {"notes": ["The states at the Fermi level are averaged over about 0.1 eV. The mesh of k-points doesn't resolve so few, so they and the Sommerfeld coefficient are only rough.", "The formation energy is relative to ferromagnetic bcc Fe, ferromagnetic fcc Ni and rhombohedral Sb.", "No lower state came from starting with parallel or opposed spins.", "Any gap is under 0.05 eV, as the valence and conduction bands touch or nearly do. They are at most 0.02 eV apart.", "With spin–orbit coupling any gap is at most 0.02 eV.", "Its bands, in r²SCAN, touch or overlap only slightly, and that functional can close a real gap."]}, "run_times": {"relaxation_and_ground_state": ["The learned potential PET-OMat, first guess at the structure, which DFT may not use (16 atoms): 7 s on 4 vCPUs (AMD EPYC).", "r²SCAN single point (16 atoms, 3×3×3 k-mesh, spin-polarised): 40 s on 4 vCPUs (AMD EPYC).", "r²SCAN single point, 21 runs: from 9 s (16 atoms, 100 k-points, light settings) to 64 s (32 atoms, 48 k-points, spin-polarised, light settings) on 16 vCPUs (AMD EPYC), summing to 10 min.", "r²SCAN relaxation, 5 runs: from 20 s (16 atoms, 105 k-points, 5 steps) to 2.4 min (32 atoms, 54 k-points, spin-polarised, 8 steps) on 16 vCPUs (AMD EPYC), summing to 6.1 min.", "r²SCAN single point with band energies, 3 runs (16 atoms, 108 k-points): from 13 s (bands at 15 k-points) to 35 s (bands at 171 k-points) on 16 vCPUs (AMD EPYC), summing to 65 s.", "r²SCAN single point with density of states (16 atoms, 60 k-points, 480-point k-mesh for the density of states): 35 s on 16 vCPUs (AMD EPYC).", "r²SCAN+SOC single point with density of states (16 atoms, 60 k-points, 480-point k-mesh for the density of states): 14 min on 16 vCPUs (AMD EPYC).", "r²SCAN+SOC single point with band energies (16 atoms, 60 k-points, bands at 13 k-points): 38 s on 16 vCPUs (AMD EPYC).", "Together these used 8.7 vCPU-hours."]}}